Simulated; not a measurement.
{"formula": "CoAs3", "space_group": "Im-3", "property": "relaxed structure and ground state", "method": {"name": "B3LYP", "program": "dft", "in_general": "The crystal is relaxed with density functional theory in a plane-wave PAW code, using B3LYP, a hybrid functional that was fitted to molecules, with a fifth of exact exchange, with spin. DFT starts from a learned potential's guess (PET-MAD or PET-OMat) where that lies near the starting structure, and from the starting structure too where the guess goes far. A few collinear magnetic orders are tried wherever a moment survives, and the relaxation keeps the starting symmetry unless such an order lowers it. All this is at 0 K, for perfectly ordered crystals, without zero-point energy, spin–orbit coupling, a Hubbard U or long-range dispersion forces. Here r²SCAN relaxes each crystal first and searches its magnetic orders. B3LYP then relaxes it again on a coarser k-mesh, and its energy is corrected to the usual mesh by the change that r²SCAN shows between the two. In HSE06, where we tested it, that leaves an error of about 2 meV per atom in an insulator, and up to 20 in a metal. Where both functionals give a crystal no moments and a gap of over 0.15 eV, and r²SCAN shows that the coarser mesh displaces its structure, that is corrected in the same way.", "caveats": ["The hcp Co that was compared keeps the crystal's symmetry. In our tests in HSE06, a state of its d orbitals with lower symmetry lay up to 0.11 eV per atom below that, though still above fcc Co.", "If this gap lies between the filled and the empty d levels of Co, a hybrid may overstate it, since in pyrite HSE06 sets such levels over 1 eV farther apart than GW does (Zhang and Jiang, 2021, Front. Chem. 9, 747972)."]}, "notes": ["The hcp Co that was compared keeps the crystal's symmetry. In our tests in HSE06, a state of its d orbitals with lower symmetry lay up to 0.11 eV per atom below that, though still above fcc Co."], "structure": {"cell": {"a": 8.326}, "sites": [["Co", "8c", 0.25, 0.25, 0.25], ["As", "24g", 0, 0.1491, 0.3434]], "relaxed_in": "B3LYP", "starting_structure": "a measured one from the Crystallography Open Database", "before_relaxation": {"space_group": "Im-3", "cell": {"a": 8.195}, "sites": [["Co", "8c", 0.25, 0.25, 0.25], ["As", "24g", 0, 0.1503, 0.3431]]}}, "values": {"volume_Å3_per_atom": 18.04, "density_g_per_cm3": 6.53, "formation_energy_eV_per_atom": -0.147, "band_gap_eV": 0.67, "least_direct_gap_eV": 0.67, "magnetic_order": "none"}, "measured": ["Measured at an unlisted temperature: a = 8.195 Å (Mandel and Donohue, Acta Crystallographica B 27, 2288, 1971; COD 2106188). The relaxed volume is 4.9% larger. In the measured cell, the relaxed fractional coordinates put every atom within 0.01 Å of its measured place."], "notes_on_the_results": {"notes": ["Relaxed CoAs₃: space group Im-3, 16 atoms in the primitive cell, 18.04 Å³ per atom, 6.53 g/cm³", "Neighbours: Co has 6 As at 2.38 Å [CoAs₆ octahedron, angles 85 to 95°]. As has 2 Co at 2.38 Å and 2 As at 2.48 and 2.61 Å.", "Formation energy: −0.147 eV per atom, from ferromagnetic fcc Co (space group Fm-3m; B3LYP puts this form 191 meV per atom lower than hcp Co) and grey As (space group R-3m).", "Magnetism: no moments. No lower state with moments came from a search in r²SCAN, or from a start with high spins in B3LYP.", "r²SCAN had relaxed the crystal to 17.23 Å³ per atom.", "Band gap (B3LYP): 0.67 eV, direct, at Γ. If this gap lies between the filled and the empty d levels of Co, a hybrid may overstate it, since in pyrite HSE06 sets such levels over 1 eV farther apart than GW does (Zhang and Jiang, 2021, Front. Chem. 9, 747972). On this structure r²SCAN has no gap."]}, "run_times": {"this_calculation": ["r²SCAN single point, 8 runs (16 atoms): from 4 s (4×4×4 k-mesh, light settings) to 18 s (32 k-points, spin-polarised) on 4 vCPUs, summing to 80 s.", "r²SCAN single point, 2 runs (16 atoms, 8×8×8 k-mesh): 11 to 14 s each on 16 vCPUs.", "r²SCAN relaxation (16 atoms, 4×4×4 k-mesh, 4 steps): 20 s on 4 vCPUs (AMD EPYC).", "B3LYP single point, 4 runs (16 atoms): from 55 s (3×3×3 k-mesh) to 2.2 min (3×3×3 k-mesh, spin-polarised) on 16 vCPUs, summing to 6.5 min.", "B3LYP relaxation, 2 runs (16 atoms, 5 steps): 1.8 min (3×3×3 k-mesh) and 3.4 min (32 k-points) on 16 vCPUs (AMD EPYC).", "r²SCAN single point with band energies, 2 runs (16 atoms, 6×6×6 k-mesh): 9 s (bands at 59 k-points) and 17 s (bands at 151 k-points) on 16 vCPUs (AMD EPYC).", "r²SCAN single point with band energies (16 atoms, 6×6×6 k-mesh, bands at 2 k-points): 11 s on 4 vCPUs (AMD EPYC).", "B3LYP single point with band energies, 2 runs (16 atoms, 4×4×4 k-mesh): 56 s (bands at 1 k-point) and 3.7 min (bands at 2 k-points) on 16 vCPUs (AMD EPYC).", "Together these used 4.7 vCPU-hours."]}}